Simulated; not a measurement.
{"formula": "CuInCr4S8", "space_group": "F-43m", "property": "core-level binding energy in X-ray photoemission", "of": {"line": "In 3d5/2"}, "method": {"name": "HSE06 without the valence electrons' spin–orbit coupling, with a core electron taken out of one atom in a supercell of 56 atoms, and the valence electrons relaxed (ΔSCF)", "program": "dft", "known_error": "In our tests without moments, this calculation in HSE06 put 15 measured lines of elements past Ti too low by 0.4 to 2.8 eV, so only differences between one element's crystals should be set against measurements."}, "notes": ["The spins were started in the crystal's antiferromagnetic order.", "Counted from the valence band's top, an energy tells as much of that top as of the atom's charge, and a spectrum that is counted from the Fermi level would lie higher.", "The energies are the calculation's own, with no measured line to set their scale. In the supercell, the DFT code's search for a lower state of the electrons was off. Satellites, vibrations and surfaces are left out.", "The remaining notes are on the crystal's structure and ground state.", "r²SCAN can choose the wrong magnetic order, or give one to a crystal that really has none."], "caution": "The crystal's structure or ground state is in some doubt; see the notes after the results.", "values": {"binding_energy_from_the_valence_band_top_eV": 441.64, "counted_from": "the valence band's top"}, "structure": {"cell": {"a": 10.073}, "sites": [["Cu", "4a", 0, 0, 0], ["In", "4c", 0.25, 0.25, 0.25], ["Cr", "16e", 0.6304, 0.6304, 0.6304], ["S", "16e", 0.3897, 0.3897, 0.3897], ["S", "16e", 0.8676, 0.8676, 0.8676]], "relaxed_in": "r²SCAN", "starting_structure": "a calculated one from the Materials Cloud three-dimensional crystals database, as copied in the data set Massive Atomic Diversity"}, "ground_state": {"method": "r²SCAN", "program": "dft", "energy_above_hull_meV_per_atom": 0, "magnetic_order": "antiferromagnetic"}, "notes_on_the_results": {"notes": ["The same calculation in plain r²SCAN gives 444.31 eV. Part of that difference is the core's own, and alike in all of the element's crystals.", "The hole leaves the supercell charged. The DFT code adds 0.19 eV for its periodic images, with the electrons' permittivity of 10.5 to 10.8 that it gives in PBEsol+U.", "The remaining notes are on the crystal's structure and ground state.", "In its magnetic order, a distortion strains the crystal by up to 0.3% and shifts atoms by up to 0.01 Å, which is averaged out in the structure that is given.", "Without a U, the gap in r²SCAN of a compound with moments on an open d shell can be several times too narrow."]}, "run_times": {"this_property": ["HSE06 single point (28 atoms, 18 k-points, spin-polarised): 45 s on 16 vCPUs (AMD EPYC).", "PBEsol+U DFPT permittivity and Born charges with their ground state (28 atoms, 64 k-points, further k-points of its own for the field's response, spin-polarised): 78 s on 16 vCPUs (AMD EPYC).", "pydefect, image-charge correction: 2 s on 4 vCPUs (Intel Xeon).", "HSE06 ΔSCF core-level binding energy from a ground state and a core-hole run (56 atoms, 9 k-points, spin-polarised): 41 min on 32 vCPUs (Intel Xeon).", "r²SCAN single point (28 atoms, 18 k-points, spin-polarised): 23 s on 4 vCPUs (AMD EPYC).", "r²SCAN ΔSCF core-level binding energy from a ground state and a core-hole run (56 atoms, 9 k-points, spin-polarised): 3.7 min on 16 vCPUs (Intel Xeon).", "Together these used 23 vCPU-hours."]}}